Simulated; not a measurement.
{"formula": "LiTl2SrBr5", "space_group": "Cmc2_1", "property": "relaxed structure and formation energy", "method": {"name": "r²SCAN+rVV10", "program": "our DFT code"}, "notes": ["A learned potential took the relaxation's first steps, and DFT finished it. No distortion of lower symmetry was looked for, except any that an order of spins or orbitals brings, so the crystal may be unstable against one.", "The values with spin–orbit coupling rest on a further run, with no atom moved. All the others leave it out. In our tests on six compounds, our DFT code and VASP differed by 0.01 eV per atom on average in the coupling's effect on the formation energy.", "The hull is built from a list of measured and predicted phases of these elements, in the same method. Most of those were relaxed by a learned potential and then loosely by DFT, which in a few left the potential's cell as it was.", "Without spin–orbit coupling, which lowers free atoms of Tl, Pb, Bi and Po, the cohesive energy is too high.", "A label such as Tl1 counts that element's sites, in the structure's order.", "The formation energy is relative to bcc Li, hcp Tl, fcc Sr (ferromagnetic in r²SCAN+rVV10, unlike the real metal; the moments lower that metal by about 8 meV per Sr atom) and solid Br₂.", "Our list of phases has no other structure of this formula, so none was compared.", "Without spin–orbit coupling, the gap in r²SCAN+rVV10 of a halide of Tl or Pb is typically about 10% too narrow.", "With spin–orbit coupling a gap in r²SCAN+rVV10 is usually too narrow, so it needn't be nearer the real one than the gap without."], "structure": {"cell": {"a": 4.495, "b": 18.766, "c": 13.443}, "sites": [["Li", "4a", 0, 0.0448, 0], ["Tl", "4a", 0, 0.3764, 0.0995], ["Tl", "4a", 0, 0.3974, 0.7453], ["Sr", "4a", 0, 0.2992, 0.4041], ["Br", "4a", 0, 0.0095, 0.6661], ["Br", "4a", 0, 0.1398, 0.4198], ["Br", "4a", 0, 0.1827, 0.0557], ["Br", "4a", 0, 0.2113, 0.7539], ["Br", "4a", 0, 0.4619, 0.4124]], "relaxed_in": "r²SCAN+rVV10", "before_relaxation": {"source": "a calculated one from the Alexandria database", "space_group": "Cmc2_1", "cell": {"a": 4.51, "b": 19.207, "c": 14.402}, "sites": [["Li", "4a", 0, 0.0514, 0], ["Tl", "4a", 0, 0.3738, 0.0976], ["Tl", "4a", 0, 0.4061, 0.7591], ["Sr", "4a", 0, 0.2974, 0.3974], ["Br", "4a", 0, 0.0067, 0.6553], ["Br", "4a", 0, 0.1406, 0.4234], ["Br", "4a", 0, 0.1854, 0.0406], ["Br", "4a", 0, 0.2141, 0.7542], ["Br", "4a", 0, 0.4579, 0.4115]]}}, "values": {"formation_energy_eV_per_atom": -1.601, "energy_above_hull_meV_per_atom": 25, "cohesive_energy_eV_per_atom": 3.34, "band_gap_eV": 3.4, "gap_is_direct": false, "least_direct_gap_eV": 3.42, "density_g_per_cm3": 5.29, "volume_Å3_per_atom": 31.5, "magnetic_order": "none", "formation_energy_with_spin_orbit_eV_per_atom": -1.56, "band_gap_with_spin_orbit_eV": 3.1, "least_direct_gap_with_spin_orbit_eV": 3.11, "dimensions_of_bonding": 3, "is_polar": true, "nearest_neighbours_Å": {"Li–Br": 2.45, "Sr–Br": 3.0, "Tl–Br": 3.23}, "neighbours": {"Li": "4 Br (1 at 2.45, 2 at 2.54 and 1 at 2.69 Å) [LiBr₄, with angles of 98, 100, 114 and 124°]", "Tl1": "7 Br at 3.23 to 3.68 Å [1 more Br at 3.94 Å]", "Tl2": "8 Br at 3.26 to 3.72 Å", "Sr": "6 Br at 3.00 to 3.06 Å [SrBr₆ octahedron, angles 82 to 96°]", "Br1": "1 Li at 2.45 Å and 4 Tl (2 at 3.23 and 2 at 3.26 Å)", "Br2": "1 Sr at 3.00 Å and 4 Tl (2 at 3.31 and 2 at 3.32 Å)", "Br3": "1 Li at 2.69 Å, 2 Sr at 3.05 Å and 3 Tl (1 at 3.68 and 2 at 3.72 Å)", "Br4": "2 Sr at 3.03 Å (96° apart) and 3 Tl (2 at 3.47 and 1 at 3.49 Å)", "Br5": "2 Li at 2.54 Å (124° apart), 1 Sr at 3.06 Å and 1 Tl at 3.47 Å"}, "shortest_distances_of_other_pairs_Å": {"Li–Sr": 3.91}, "lowest_mixture_of_other_formulas": [{"formula": "TlSr2Br5", "space_group": "P2_1/c", "share_of_atoms": 0.444, "formation_energy_eV_per_atom": -2.073, "structure_is_from": "the Materials Project"}, {"formula": "TlBr", "space_group": "Pm-3m", "share_of_atoms": 0.333, "formation_energy_eV_per_atom": -0.954, "structure_is_from": "the Materials Project"}, {"formula": "LiBr", "space_group": "Fm-3m", "share_of_atoms": 0.222, "formation_energy_eV_per_atom": -1.736, "structure_is_from": "the Materials Project"}], "energy_above_that_mixture_meV_per_atom": 25}, "notes_on_the_results": {"notes": ["Through its 4 Br, Li shares edges with 2 Tl and 2 Sr, and corners with 2 Li (Li–Br–Li 124°) and 5 Tl. Through its 7 Br, Tl1 shares faces with 2 Tl, edges with 4 Tl and 3 Sr, and corners with 3 Li, 4 Tl and 2 Sr. Through its 8 Br, Tl2 shares faces with 2 Tl, edges with 2 Li, 4 Tl and 3 Sr, and corners with 2 Li, 4 Tl and 3 Sr. Through its 6 Br, Sr shares edges with 2 Li, 6 Tl and 2 Sr, and corners with 5 Tl.", "No moments survive from a start with parallel spins.", "The band gap is indirect, from Γ to the zone-boundary point k = (0, 1, 0). The least direct gap lies at the zone-boundary point k = (0, 1, 0). Here k is in the reciprocal axes of the conventional cell."], "on_the_method": {"known_error": "On compounds with a large volume per atom in our tests, it missed measured formation enthalpies by 0.06 eV per atom and volumes by 1.7% on average. Its competing phases and elements may have used any of our builds. Put on one zero, their energies agreed within 0.13 meV per atom in nine of ten, but about one magnetic run in fifty ended in another state."}}, "run_times": {"relaxation_and_ground_state": ["The learned potential PET-MAD, first guess at the structure, which DFT may not use (18 atoms): 12 s on 4 vCPUs (AMD EPYC).", "Our DFT code, r²SCAN+rVV10 single point, 2 runs (18 atoms): 17 s (12 k-points) and 47 s (20 k-points, spin-polarised) on 4 vCPUs (Intel Xeon).", "Our DFT code, r²SCAN+rVV10 relaxation, 2 runs (18 atoms): 14 s (80 k-points, 2 steps) and 35 s (20 k-points, 8 steps) on 16 vCPUs (Intel Xeon).", "Our DFT code, r²SCAN+rVV10 single point with band energies, 2 runs (18 atoms, 20 k-points): 19 s (bands at 54 k-points) and 24 s (bands at 10 k-points) on 16 vCPUs (Intel Xeon).", "Our DFT code, r²SCAN+rVV10+SOC single point with band energies, 2 runs (18 atoms, 12 k-points): 26 s (bands at 9 k-points) and 61 s (with a search for the band edges over many further k-points) on 16 vCPUs.", "Together these used 53 vCPU-minutes."]}}